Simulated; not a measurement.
{"material": "Si₀.₈₇₅Ge₀.₁₂₅/Si on Si(110)", "family": "junctions of silicon, germanium and tin", "design": {"substrate": "Si", "face": "110", "first": "Si0.875Ge0.125", "second": "Si"}, "junction": "Si₀.₈₇₅Ge₀.₁₂₅/Si on Si(110)", "substrate": "Si", "face": "110", "method": "VASP. Each layer is strained to the substrate's lattice and relaxed in r²SCAN+rVV10. Its band edges are HSE06's, plus the shift that spin–orbit coupling gives the valence edge in r²SCAN. A superlattice of the two, relaxed in r²SCAN, lines them up. An alloy's conduction edge is the centre of its lowest unfolded valley. Its valence edge comes from the centre of its cell's three top levels, split again by the standard three-band formula, with its parents' calculated splitting under this strain and the cell's own strength of spin–orbit coupling.", "check_against_measurements": {"summary": "Against 19 measured junctions on (001), the barrier for holes missed by 0.10 eV on average, which passed narrowly. Most were measured by only one laboratory each, 17 have pure silicon as one side, and only three differ in tin, by up to 10%. The four barriers for electrons all join silicon to alloys with at most 35% germanium, so those in germanium-rich or tin alloys are unchecked, as are junctions of germanium with its tin alloys, the (110) face and the gaps.", "properties": {"barrier for holes": {"bar": "met", "least_change_taken_as_resolved": "0.2 eV"}, "barrier for electrons": {"bar": "missed, with only four measured junctions against the six needed, though those were 0.05 eV off on average", "least_change_taken_as_resolved": "0.2 eV"}}}, "limits": "The atoms are at rest and the interfaces abrupt. Each layer is taken as coherent and uniform, whether or not it could be grown so. This method's gaps are mostly too small, by up to about 0.3 eV in cubic III–V compounds, 0.5 in cubic II–VI ones and 0.9 in ZnO, so it can close a narrow gap that is really open. Against the centre of the top levels in cells of 256 atoms, in r²SCAN without spin–orbit coupling, an alloy's valence edge was mostly within 0.04 eV, but up to 0.12 too low in alloys of very unlike anions, whose highest, partly localised level lay up to 0.18 above it. The small cell also mixes the valleys, so the conduction edge can lie 0.3 eV above the cell's lowest level, and is then uncertain by about 0.1.", "definition": "A barrier is the step in energy that a carrier meets in passing from the first layer into the second, as the mean of the superlattice's two interfaces. For electrons it is the second layer's conduction edge less the first's, and for holes the first layer's valence edge less the second's.", "barriers_eV": {"HSE06": {"electrons": -0.032, "holes": 0.132}, "HSE06 with spin–orbit coupling": {"electrons": -0.032, "holes": 0.139}}, "alignment_as_calculated": "of type II, with electrons in the second layer and holes in the first, whose edges lie 0.98 eV apart, though its smaller barrier is near enough to zero for the method's error to change the type", "first_layer": {"material": "Si0.875Ge0.125", "cell": "one special quasirandom structure of 32 atoms", "unstrained_a_by_Vegards_law_A": 5.459, "mean_strain_in_plane_percent": -0.49, "strain_along_growth_axis_percent": 0.13, "mean_tensile_stress_in_plane_GPa": -0.9, "mean_bond_lengths_A": {"Ge–Ge": 2.418, "Si–Ge": 2.382, "Si–Si": 2.349}, "band_gap_eV": {"HSE06": 1.039, "HSE06 with spin–orbit coupling": 1.016}, "HSE06_valleys_above_conduction_edge_eV": {"Δ": [0.03, 0.04, 0.0], "X": [0.12, 0.16, 0.07], "L": [1.03, 1.03, 0.96, 0.95], "Γ": [2.12]}, "splitting_of_top_two_valence_bands_from_its_parents_under_this_strain_eV": 0.034, "small_cells_own_highest_level_above_the_valence_edge_eV": -0.003, "structure_before_relaxing": {"cell_A": [[7.682, 0.0, 0.0], [0.0, 10.864, 0.0], [0.0, 0.0, 7.743]], "symbols": ["Si", "Si", "Si", "Si", "Si", "Si", "Si", "Ge", "Si", "Si", "Si", "Si", "Si", "Ge", "Si", "Ge", "Si", "Si", "Si", "Si", "Si", "Si", "Si", "Si", "Si", "Si", "Si", "Si", "Si", "Si", "Ge", "Si"], "positions_A": [[0.0, 0.0, 0.968], [0.0, 1.358, 2.904], [1.92, 2.716, 2.904], [1.92, 4.074, 0.968], [0.0, 0.0, 4.84], [0.0, 1.358, 6.775], [1.92, 2.716, 6.775], [1.92, 4.074, 4.84], [0.0, 5.432, 0.968], [0.0, 6.79, 2.904], [1.92, 8.148, 2.904], [1.92, 9.506, 0.968], [0.0, 5.432, 4.84], [0.0, 6.79, 6.775], [1.92, 8.148, 6.775], [1.92, 9.506, 4.84], [3.841, 0.0, 0.968], [3.841, 1.358, 2.904], [5.762, 2.716, 2.904], [5.762, 4.074, 0.968], [3.841, 0.0, 4.84], [3.841, 1.358, 6.775], [5.762, 2.716, 6.775], [5.762, 4.074, 4.84], [3.841, 5.432, 0.968], [3.841, 6.79, 2.904], [5.762, 8.148, 2.904], [5.762, 9.506, 0.968], [3.841, 5.432, 4.84], [3.841, 6.79, 6.775], [5.762, 8.148, 6.775], [5.762, 9.506, 4.84]]}, "structure_after_relaxing": {"cell_A": [[7.682, 0.0, 0.0], [0.0, 10.864, 0.0], [0.0, 0.0, 7.73]], "symbols": ["Si", "Si", "Si", "Si", "Si", "Si", "Si", "Ge", "Si", "Si", "Si", "Si", "Si", "Ge", "Si", "Ge", "Si", "Si", "Si", "Si", "Si", "Si", "Si", "Si", "Si", "Si", "Si", "Si", "Si", "Si", "Ge", "Si"], "positions_A": [[0.0, 0.001, 0.97], [-0.003, 1.361, 2.892], [1.924, 2.693, 2.875], [1.924, 4.06, 0.973], [-0.019, 0.027, 4.828], [-0.007, 1.356, 6.771], [1.92, 2.698, 6.787], [1.923, 4.06, 4.824], [-0.001, 5.403, 0.994], [-0.006, 6.788, 2.892], [1.921, 8.13, 2.875], [1.925, 9.507, 0.97], [-0.02, 5.429, 4.804], [0.017, 6.766, 6.771], [1.944, 8.149, 6.787], [1.924, 9.507, 4.828], [3.842, 0.007, 0.973], [3.845, 1.361, 2.892], [5.758, 2.719, 2.895], [5.757, 4.066, 0.97], [3.861, 0.032, 4.824], [3.848, 1.357, 6.771], [5.762, 2.724, 6.768], [5.757, 4.069, 4.828], [3.841, 5.424, 0.97], [3.847, 6.788, 2.892], [5.761, 8.156, 2.895], [5.759, 9.528, 0.994], [3.86, 5.449, 4.828], [3.825, 6.769, 6.771], [5.736, 8.178, 6.767], [5.759, 9.531, 4.804]]}}, "second_layer": {"material": "Si", "cell": "four atoms", "unstrained_a_by_Vegards_law_A": 5.432, "mean_strain_in_plane_percent": 0.0, "strain_along_growth_axis_percent": -0.0, "mean_tensile_stress_in_plane_GPa": 0.0, "mean_bond_lengths_A": {"Si–Si": 2.352}, "band_gap_eV": {"HSE06": 1.138, "HSE06 with spin–orbit coupling": 1.123}, "HSE06_valleys_above_conduction_edge_eV": {"Δ": [-0.0, -0.0, 0.0], "X": [0.15, 0.15, 0.15], "L": [1.1, 1.1, 1.1, 1.1], "Γ": [2.18]}, "r2SCAN_splitting_of_top_two_valence_bands_eV": 0.0, "structure_before_relaxing": {"cell_A": [[3.841, 0.0, 0.0], [0.0, 5.432, 0.0], [0.0, 0.0, 3.841]], "symbols": ["Si", "Si", "Si", "Si"], "positions_A": [[0.0, 0.0, 0.96], [0.0, 1.358, 2.881], [1.92, 2.716, 2.881], [1.92, 4.074, 0.96]]}, "structure_after_relaxing": {"cell_A": [[3.841, 0.0, 0.0], [0.0, 5.432, 0.0], [0.0, 0.0, 3.841]], "symbols": ["Si", "Si", "Si", "Si"], "positions_A": [[0.0, 0.0, 0.96], [0.0, 1.358, 2.881], [1.92, 2.716, 2.881], [1.92, 4.074, 0.96]]}}, "superlattice_before_relaxing": {"cell_A": [[7.682, 0.0, 0.0], [0.0, 10.864, 0.0], [0.0, 0.0, 30.824]], "symbols": ["Si", "Si", "Si", "Si", "Si", "Si", "Si", "Ge", "Si", "Si", "Si", "Si", "Si", "Ge", "Si", "Ge", "Si", "Si", "Si", "Si", "Si", "Si", "Si", "Si", "Si", "Si", "Si", "Si", "Si", "Si", "Ge", "Si", "Si", "Si", "Si", "Si", "Si", "Si", "Si", "Ge", "Si", "Si", "Si", "Si", "Si", "Ge", "Si", "Ge", "Si", "Si", "Si", "Si", "Si", "Si", "Si", "Si", "Si", "Si", "Si", "Si", "Si", "Si", "Ge", "Si", "Si", "Si", "Si", "Si", "Si", "Si", "Si", "Si", "Si", "Si", "Si", "Si", "Si", "Si", "Si", "Si", "Si", "Si", "Si", "Si", "Si", "Si", "Si", "Si", "Si", "Si", "Si", "Si", "Si", "Si", "Si", "Si", "Si", "Si", "Si", "Si", "Si", "Si", "Si", "Si", "Si", "Si", "Si", "Si", "Si", "Si", "Si", "Si", "Si", "Si", "Si", "Si", "Si", "Si", "Si", "Si", "Si", "Si", "Si", "Si", "Si", "Si", "Si", "Si"], "positions_A": [[0.0, 0.001, 0.97], [7.679, 1.361, 2.892], [1.924, 2.693, 2.875], [1.924, 4.06, 0.973], [7.663, 0.027, 4.828], [7.675, 1.356, 6.771], [1.92, 2.698, 6.787], [1.923, 4.06, 4.824], [7.681, 5.403, 0.994], [7.676, 6.788, 2.892], [1.921, 8.13, 2.875], [1.925, 9.507, 0.97], [7.662, 5.429, 4.804], [0.017, 6.766, 6.771], [1.944, 8.149, 6.787], [1.924, 9.507, 4.828], [3.842, 0.007, 0.973], [3.845, 1.361, 2.892], [5.758, 2.719, 2.895], [5.757, 4.066, 0.97], [3.861, 0.032, 4.824], [3.848, 1.357, 6.771], [5.762, 2.724, 6.768], [5.757, 4.069, 4.828], [3.841, 5.424, 0.97], [3.847, 6.788, 2.892], [5.761, 8.156, 2.895], [5.759, 9.528, 0.994], [3.86, 5.449, 4.828], [3.825, 6.769, 6.771], [5.736, 8.178, 6.767], [5.759, 9.531, 4.804], [0.0, 0.001, 8.7], [7.679, 1.361, 10.622], [1.924, 2.693, 10.605], [1.924, 4.06, 8.703], [7.663, 0.027, 12.558], [7.675, 1.356, 14.501], [1.92, 2.698, 14.517], [1.923, 4.06, 12.554], [7.681, 5.403, 8.724], [7.676, 6.788, 10.622], [1.921, 8.13, 10.606], [1.925, 9.507, 8.701], [7.662, 5.429, 12.534], [0.017, 6.766, 14.501], [1.944, 8.149, 14.518], [1.924, 9.507, 12.558], [3.842, 0.007, 8.703], [3.845, 1.361, 10.622], [5.758, 2.719, 10.625], [5.757, 4.066, 8.7], [3.861, 0.032, 12.555], [3.848, 1.357, 14.501], [5.762, 2.724, 14.498], [5.757, 4.069, 12.558], [3.841, 5.424, 8.701], [3.847, 6.788, 10.622], [5.761, 8.156, 10.625], [5.759, 9.528, 8.724], [3.86, 5.449, 12.558], [3.825, 6.769, 14.501], [5.736, 8.178, 14.497], [5.759, 9.531, 12.534], [0.0, 0.0, 16.421], [0.0, 1.358, 18.341], [1.92, 2.716, 18.341], [1.92, 4.074, 16.421], [0.0, 0.0, 20.262], [0.0, 1.358, 22.182], [1.92, 2.716, 22.182], [1.92, 4.074, 20.262], [0.0, 0.0, 24.103], [0.0, 1.358, 26.023], [1.92, 2.716, 26.023], [1.92, 4.074, 24.103], [0.0, 0.0, 27.944], [0.0, 1.358, 29.864], [1.92, 2.716, 29.864], [1.92, 4.074, 27.944], [0.0, 5.432, 16.421], [0.0, 6.79, 18.341], [1.92, 8.148, 18.341], [1.92, 9.506, 16.421], [0.0, 5.432, 20.262], [0.0, 6.79, 22.182], [1.92, 8.148, 22.182], [1.92, 9.506, 20.262], [0.0, 5.432, 24.103], [0.0, 6.79, 26.023], [1.92, 8.148, 26.023], [1.92, 9.506, 24.103], [0.0, 5.432, 27.944], [0.0, 6.79, 29.864], [1.92, 8.148, 29.864], [1.92, 9.506, 27.944], [3.841, 0.0, 16.421], [3.841, 1.358, 18.341], [5.762, 2.716, 18.341], [5.762, 4.074, 16.421], [3.841, 0.0, 20.262], [3.841, 1.358, 22.182], [5.762, 2.716, 22.182], [5.762, 4.074, 20.262], [3.841, 0.0, 24.103], [3.841, 1.358, 26.023], [5.762, 2.716, 26.023], [5.762, 4.074, 24.103], [3.841, 0.0, 27.944], [3.841, 1.358, 29.864], [5.762, 2.716, 29.864], [5.762, 4.074, 27.944], [3.841, 5.432, 16.421], [3.841, 6.79, 18.341], [5.762, 8.148, 18.341], [5.762, 9.506, 16.421], [3.841, 5.432, 20.262], [3.841, 6.79, 22.182], [5.762, 8.148, 22.182], [5.762, 9.506, 20.262], [3.841, 5.432, 24.103], [3.841, 6.79, 26.023], [5.762, 8.148, 26.023], [5.762, 9.506, 24.103], [3.841, 5.432, 27.944], [3.841, 6.79, 29.864], [5.762, 8.148, 29.864], [5.762, 9.506, 27.944]]}, "superlattice_after_relaxing": {"cell_A": [[7.682, 0.0, 0.0], [0.0, 10.864, 0.0], [0.0, 0.0, 30.824]], "symbols": ["Si", "Si", "Si", "Si", "Si", "Si", "Si", "Ge", "Si", "Si", "Si", "Si", "Si", "Ge", "Si", "Ge", "Si", "Si", "Si", "Si", "Si", "Si", "Si", "Si", "Si", "Si", "Si", "Si", "Si", "Si", "Ge", "Si", "Si", "Si", "Si", "Si", "Si", "Si", "Si", "Ge", "Si", "Si", "Si", "Si", "Si", "Ge", "Si", "Ge", "Si", "Si", "Si", "Si", "Si", "Si", "Si", "Si", "Si", "Si", "Si", "Si", "Si", "Si", "Ge", "Si", "Si", "Si", "Si", "Si", "Si", "Si", "Si", "Si", "Si", "Si", "Si", "Si", "Si", "Si", "Si", "Si", "Si", "Si", "Si", "Si", "Si", "Si", "Si", "Si", "Si", "Si", "Si", "Si", "Si", "Si", "Si", "Si", "Si", "Si", "Si", "Si", "Si", "Si", "Si", "Si", "Si", "Si", "Si", "Si", "Si", "Si", "Si", "Si", "Si", "Si", "Si", "Si", "Si", "Si", "Si", "Si", "Si", "Si", "Si", "Si", "Si", "Si", "Si", "Si"], "positions_A": [[-0.002, -0.004, 0.969], [7.675, 1.361, 2.886], [1.922, 2.695, 2.855], [1.92, 4.078, 0.959], [7.663, 0.032, 4.823], [7.674, 1.357, 6.767], [1.92, 2.699, 6.781], [1.924, 4.057, 4.813], [7.679, 5.433, 0.961], [7.674, 6.79, 2.882], [1.921, 8.13, 2.87], [1.92, 9.503, 0.964], [7.662, 5.427, 4.792], [0.018, 6.767, 6.76], [1.944, 8.152, 6.78], [1.925, 9.512, 4.82], [3.844, -0.007, 0.964], [3.848, 1.361, 2.877], [5.759, 2.725, 2.887], [5.762, 4.075, 0.963], [3.86, 0.04, 4.816], [3.848, 1.359, 6.765], [5.762, 2.726, 6.764], [5.756, 4.068, 4.823], [3.844, 5.432, 0.969], [3.849, 6.79, 2.892], [5.761, 8.16, 2.884], [5.762, 9.502, 0.956], [3.86, 5.449, 4.824], [3.824, 6.769, 6.765], [5.735, 8.181, 6.756], [5.758, 9.537, 4.792], [-0.0, 0.003, 8.694], [7.678, 1.362, 10.616], [1.924, 2.695, 10.6], [1.923, 4.062, 8.697], [7.662, 0.028, 12.551], [7.673, 1.357, 14.493], [1.92, 2.697, 14.516], [1.923, 4.062, 12.552], [7.68, 5.405, 8.717], [7.675, 6.789, 10.616], [1.921, 8.132, 10.6], [1.924, 9.508, 8.695], [7.661, 5.432, 12.529], [0.016, 6.767, 14.499], [1.945, 8.15, 14.516], [1.924, 9.508, 12.554], [3.842, 0.008, 8.697], [3.844, 1.362, 10.616], [5.758, 2.721, 10.619], [5.757, 4.068, 8.695], [3.861, 0.034, 12.548], [3.85, 1.358, 14.494], [5.762, 2.728, 14.491], [5.757, 4.071, 12.551], [3.841, 5.426, 8.695], [3.847, 6.79, 10.616], [5.761, 8.157, 10.619], [5.759, 9.529, 8.717], [3.86, 5.452, 12.551], [3.825, 6.769, 14.494], [5.735, 8.183, 14.497], [5.758, 9.531, 12.528], [0.002, 0.005, 16.422], [0.003, 1.358, 18.347], [1.922, 2.714, 18.361], [1.924, 4.056, 16.435], [-0.0, -0.004, 20.266], [0.0, 1.356, 22.186], [1.921, 2.715, 22.189], [1.92, 4.077, 20.273], [0.0, -0.001, 24.108], [0.0, 1.357, 26.029], [1.921, 2.714, 26.028], [1.921, 4.072, 24.109], [0.0, -0.001, 27.95], [0.002, 1.356, 29.872], [1.921, 2.717, 29.866], [1.921, 4.072, 27.946], [0.001, 5.402, 16.454], [0.002, 6.788, 18.351], [1.921, 8.148, 18.346], [1.925, 9.51, 16.428], [-0.0, 5.434, 20.273], [-0.0, 6.789, 22.193], [1.921, 8.146, 22.19], [1.92, 9.502, 20.269], [0.0, 5.43, 24.111], [-0.0, 6.788, 26.029], [1.921, 8.146, 26.028], [1.921, 9.505, 24.108], [0.0, 5.429, 27.948], [0.001, 6.789, 29.866], [1.92, 8.148, 29.866], [1.921, 9.505, 27.947], [3.84, 0.014, 16.43], [3.838, 1.359, 18.356], [5.76, 2.71, 18.348], [5.757, 4.065, 16.427], [3.842, -0.006, 20.27], [3.841, 1.356, 22.188], [5.762, 2.715, 22.186], [5.762, 4.074, 20.266], [3.841, -0.001, 24.109], [3.842, 1.357, 26.029], [5.762, 2.715, 26.029], [5.762, 4.072, 24.108], [3.841, -0.001, 27.95], [3.84, 1.356, 29.871], [5.762, 2.712, 29.871], [5.762, 4.071, 27.951], [3.838, 5.424, 16.422], [3.84, 6.788, 18.341], [5.761, 8.144, 18.352], [5.758, 9.533, 16.459], [3.842, 5.433, 20.265], [3.842, 6.789, 22.188], [5.762, 8.146, 22.193], [5.762, 9.5, 20.273], [3.841, 5.43, 24.108], [3.842, 6.788, 26.029], [5.762, 8.147, 26.029], [5.762, 9.505, 24.111], [3.841, 5.43, 27.95], [3.84, 6.789, 29.871], [5.762, 8.144, 29.865], [5.762, 9.506, 27.948]]}, "run_times": ["r²SCAN+rVV10 relaxation of a strained layer in VASP, 2 runs (4 to 32 atoms): 40 to 736 s each on 16 vCPUs (Intel Xeon).", "r²SCAN and HSE06 levels of a strained layer in VASP, 2 runs (4 to 32 atoms): 31 to 685 s each on 16 vCPUs (AMD EPYC, Intel Xeon).", "r²SCAN levels of a strained layer, without and with spin–orbit coupling, in VASP, 2 runs (4 to 32 atoms): 21 to 274 s each on 16 vCPUs (Intel Xeon).", "r²SCAN relaxation of the superlattice in VASP (128 atoms): 380 s on 60 vCPUs (Intel Xeon)."]}